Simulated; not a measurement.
{"formula": "BaSr2PtO6", "space_group": "P2_1/c", "property": "plasma frequency and Fermi velocity", "method": {"name": "r²SCAN", "program": "The DFT code and BoltzTraP2 26.3.1", "known_error": "In our tests on 28 metals, its plasma frequencies missed the measured ones by 13% in the median and were mostly too high, most of all in the magnets Fe and FeSn, at 1.7 and 2.6 times the measured."}, "notes": ["BoltzTraP2 interpolated the bands from 1328 irreducible k-points. The sums over the Fermi surface are at 300 K, without spin–orbit coupling. The plasma frequency is Drude's, unscreened. All electrons are taken to have one mean free path λ, which isn't calculated. Correlations that make electrons heavier are left out.", "These are the figures of the magnetic order that is given, and can change much with that order.", "The remaining notes are on the crystal's structure and ground state.", "Without a U, r²SCAN can turn an insulating oxide or halide with moments into a metal.", "The magnetic orders were compared without spin–orbit coupling, which is strong on Pt, and can change which is lowest.", "r²SCAN can give a metal moments that are too large, or that the real one lacks, and can choose the wrong order."], "caution": "The crystal's structure or ground state is in some doubt; see the notes after the results.", "values": {"plasma_frequency_eV": 1.04, "rms_fermi_velocity_1e5_m_per_s": 1.24, "resistivity_times_mean_free_path_1e-16_ohm_m2": 60.6, "lowest_plasma_frequency_eV": 0.95, "highest_plasma_frequency_eV": 1.16, "resistivity_times_mean_free_path_along_best_axis_1e-16_ohm_m2": 50.9, "resistivity_times_mean_free_path_along_worst_axis_1e-16_ohm_m2": 74.4, "spin_polarisation_of_current_percent": -100}, "structure": {"cell": {"a": 5.852, "b": 6.317, "c": 10.254, "beta": 124.08}, "sites": [["Ba", "2a", 0, 0, 0], ["Sr", "4e", 0.2206, 0.0502, 0.7352], ["Pt", "2d", 0.5, 0, 0.5], ["O", "4e", 0.1855, 0.1632, 0.4631], ["O", "4e", 0.2622, 0.7488, 0.414], ["O", "4e", 0.4046, 0.0779, 0.2895]], "relaxed_in": "r²SCAN", "starting_structure": "a calculated one from the Alexandria database"}, "ground_state": {"method": "r²SCAN", "program": "dft", "energy_above_hull_meV_per_atom": 110, "magnetic_order": "ferromagnetic"}, "notes_on_the_results": {"notes": ["The plasma frequency is 1.16 eV at 17° from the normal to the bc plane, 1.02 at 17° from c and 0.95 along b, with a root mean square of 1.04.", "The resistivity times λ is 50.9 × 10⁻¹⁶ Ω m² at 19° from the normal to the bc plane, 61.0 at 19° from c and 74.4 along b, with a harmonic mean of 60.6.", "The mean plasma frequency is 0.00 eV for the majority spin and 1.04 eV for the minority spin, which add in squares. In these sums the two spins have 0.00 and 0.43 states per eV and atom. With one relaxation time, the current's spin polarisation is 100%, in favour of the minority spin.", "The remaining notes are on the crystal's structure and ground state.", "Spin–orbit coupling takes the ground state's density of states at the Fermi level from 0.46 to 0.23 per eV per atom.", "By the formula's charges, its Pt has four 5d electrons, and in an octahedron spin–orbit coupling usually leaves such an ion with no moment (J = 0). So the real crystal may well have no moments on Pt, and no order of them. In our tests K₂OsBr₆ and Ba₂YIrO₆ kept their moments even with the coupling, though both are really non-magnetic (Warzanowski et al., doi:10.1103/PhysRevB.108.125120, 2023; and Hammerath et al., arXiv:1707.06027, 2017)."]}, "run_times": {"this_property": ["r²SCAN single point with band energies, 9 runs (20 atoms, 320 k-points, spin-polarised): from 50 s (bands at 77 k-points) to 1.7 min (bands at 320 k-points) on 16 vCPUs (AMD EPYC), summing to 12 min.", "BoltzTraP2, band interpolation and Boltzmann transport, 4 runs (20 atoms, 9 bands): from 4 s (77 irreducible k-points) to 9 s (1,328 irreducible k-points) on 4 vCPUs (AMD EPYC), summing to 21 s.", "Together these used 3.2 vCPU-hours."]}}